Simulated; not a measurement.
{"material": "monolayer GaS on In(101)", "family": "contacts to monolayer semiconductors", "design": {"channel": "GaS", "contact": "In", "face": null}, "system": "monolayer GaS on In(101)", "channel": "GaS", "contact": "In", "contact_structure": "body-centred tetragonal", "contact_face": "(101)", "method": "One unstrained sheet on a slab of the contact, relaxed in r²SCAN+rVV10 by our DFT code, with 0.1 eV of Gaussian smearing, from a structure that the learned potential PET-MAD had chosen and relaxed. The free sheet's HSE06 band edges, with spin–orbit shifts from r²SCAN in VASP, are placed by the electrostatic potential at the sheet's innermost atoms. The values are the cells' weighted mean.", "check_against_measurements": {"summary": "Against published spectra of 18 monolayers on clean conductors (such as those of Bruix et al.), hole barriers were 0.20 eV off (root mean square, and 0.64 at worst), and the change from one channel to another 0.13 eV off, while three monolayer transistors' electron barriers (Xing et al. and Liu et al.) were 0.16 to 0.63 eV under the calculated ones. The change from one contact to another is much less sure: in those spectra it was 0.23 eV off, no better than predicting no change (0.20), and in devices, mostly of thicker flakes that were calculated as one sheet, it was 0.34 eV off against 0.42, a gain that rests on one laboratory's series, with only 5 of 14 large calculated changes measured at half their size or more. One more measured contact gave no result, as its relaxation didn't settle. A later comparison, with one spectrum each of MoSSe, WSSe, PtTe₂, phosphorene, arsenene and PbI₂ (such as that of Sakano et al.), was worse: their hole barriers were 0.38 eV off (0.73 for phosphorene), and a change of channel 0.41 eV, against 0.73 for predicting none. Beyond those, only the dichalcogenides of Mo and W, PtSe₂, InSe and GaSe were compared. The other properties, the metallic compounds and most of the other contacts weren't.", "properties": {"electron barrier": {"bar": "missed, with an error of 0.23 eV in a change of contact in spectra, against 0.20 for predicting no change, though it met the bar in devices and, over all the spectra, for a change of channel", "least_change_taken_as_resolved": "0.45 eV"}, "hole barrier": {"bar": "missed, with an error of 0.23 eV in a change of contact in spectra, against 0.20 for predicting no change, though it met the bar in devices and, over all the spectra, for a change of channel", "least_change_taken_as_resolved": "0.45 eV"}}, "failed": {"a barrier's change between two contacts, against spectra": "an error in a change of 0.23 eV, against a bar of 0.40 and 0.20 for predicting no change, though it beat that against devices"}}, "limits": "This is an ideal, clean and static contact to an undoped sheet, unlike a metal that is evaporated straight onto one. The free sheet's edges are moved rigidly, which leaves out the contact's screening of the gap and the mixing of their states. Barriers read from transistors can be far lower. Only pure Fe, Co and Ni have spin, and no charge density wave is looked for, though a contact's free top layer can relax into one. The sheet can shift one thin slab's work function by up to about 0.3 eV.", "definitions": "The electron barrier is the sheet's conduction edge less the Fermi level, and the hole barrier the Fermi level less its valence edge. The spacing is between the two facing planes of atoms. The work of separation parts the two without letting either relax.", "free_sheet": {"structure": "GaSe type", "lattice_A": [3.576, 3.576], "ionisation_energy_eV": 6.808, "electron_affinity_eV": 3.534}, "values": {"electron_barrier_eV": 0.48, "hole_barrier_eV": 2.794, "work_function_of_slab_underside_eV": 3.942, "vacuum_level_change_on_adding_sheet_eV": 0.085, "rigid_work_of_separation_J_per_m2": 0.302, "spacing_between_outer_planes_A": 3.381}, "cells": [{"contact_thickness": "4 planes", "contact_strains": [0.0211, -0.0023], "area_A2": 155.04, "weight": 0.5, "values": {"electron_barrier_eV": 0.5, "hole_barrier_eV": 2.774, "work_function_of_slab_underside_eV": 3.969, "vacuum_level_change_on_adding_sheet_eV": 0.072, "rigid_work_of_separation_J_per_m2": 0.3, "spacing_between_outer_planes_A": 3.397}, "largest_force_eV_per_A": 0.032, "structure_from_learned_potential": {"cell_A": [[-10.728, -6.194, 0.0], [3.576, -12.387, 0.0], [0.0, 0.0, 29.923]], "symbols": ["Ga", "Ga", "S", "S", "Ga", "Ga", "S", "S", "Ga", "Ga", "S", "S", "Ga", "Ga", "S", "S", "Ga", "Ga", "S", "S", "Ga", "Ga", "S", "S", "Ga", "Ga", "S", "S", "Ga", "Ga", "S", "S", "Ga", "Ga", "S", "S", "Ga", "Ga", "S", "S", "Ga", "Ga", "S", "S", "Ga", "Ga", "S", "S", "Ga", "Ga", "S", "S", "Ga", "Ga", "S", "S", "In", "In", "In", "In", "In", "In", "In", "In", "In", "In", "In", "In", "In", "In", "In", "In", "In", "In", "In", "In", "In", "In", "In", "In", "In", "In", "In", "In", "In", "In", "In", "In", "In", "In", "In", "In", "In", "In", "In", "In", "In", "In", "In", "In", "In", "In", "In", "In", "In", "In", "In", "In", "In", "In", "In", "In", "In", "In", "In", "In", "In", "In", "In", "In"], "positions_A": [[-14.146, -20.545, 21.832], [-14.14, -20.543, 19.378], [-14.147, -18.481, 22.909], [-14.148, -18.478, 18.27], [-15.934, -17.45, 21.83], [-15.936, -17.452, 19.378], [-15.934, -15.387, 22.914], [-15.936, -15.383, 18.28], [-17.722, -14.354, 21.841], [-17.72, -14.359, 19.389], [-17.722, -12.288, 22.918], [-17.718, -12.293, 18.289], [-12.358, -17.447, 21.837], [-12.368, -17.443, 19.383], [-12.359, -15.384, 22.919], [-12.359, -15.376, 18.282], [-14.146, -14.352, 21.844], [-14.15, -14.348, 19.392], [-14.147, -12.286, 22.921], [-14.144, -12.286, 18.286], [-15.934, -11.255, 21.845], [-15.926, -11.253, 19.392], [-15.936, -9.187, 22.915], [-15.931, -9.193, 18.278], [-8.783, -17.449, 21.844], [-8.788, -17.445, 19.39], [-8.781, -15.383, 22.919], [-8.784, -15.382, 18.289], [-10.57, -14.351, 21.847], [-10.577, -14.344, 19.393], [-10.569, -12.286, 22.921], [-10.574, -12.284, 18.283], [-12.358, -11.253, 21.849], [-12.361, -11.257, 19.396], [-12.362, -9.187, 22.923], [-12.363, -9.189, 18.288], [-14.147, -8.156, 21.842], [-14.151, -8.16, 19.389], [-14.149, -6.09, 22.918], [-14.15, -6.088, 18.286], [-6.993, -14.353, 21.839], [-6.991, -14.348, 19.386], [-6.992, -12.287, 22.914], [-6.997, -12.291, 18.274], [-8.781, -11.257, 21.84], [-8.785, -11.263, 19.387], [-8.783, -9.192, 22.918], [-8.789, -9.193, 18.289], [-10.572, -8.159, 21.846], [-10.576, -8.165, 19.394], [-10.571, -6.092, 22.919], [-10.572, -6.095, 18.295], [-8.781, -5.064, 21.841], [-8.775, -5.063, 19.388], [-8.78, -2.996, 22.912], [-8.779, -3.003, 18.282], [0.096, 0.018, 15.048], [-2.233, -2.37, 14.989], [1.08, -3.108, 15.019], [-4.88, -4.57, 14.956], [-1.557, -5.466, 14.974], [1.711, -6.24, 14.991], [-7.368, -6.745, 15.025], [-4.035, -7.685, 14.979], [-0.761, -8.596, 15.012], [2.539, -9.33, 15.051], [-6.418, -9.912, 14.992], [-3.113, -10.878, 14.987], [0.286, -11.719, 15.038], [-5.713, -13.033, 14.994], [-2.163, -13.932, 14.953], [-4.798, -16.054, 15.015], [1.871, -12.842, 12.281], [-4.164, -2.777, 12.281], [-0.811, -3.551, 12.281], [-6.622, -5.1, 12.281], [-3.27, -5.874, 12.281], [0.083, -6.648, 12.281], [-9.08, -7.422, 12.281], [-5.728, -8.196, 12.281], [-2.376, -8.971, 12.281], [0.977, -9.745, 12.281], [-8.187, -10.519, 12.281], [-4.834, -11.293, 12.281], [-1.482, -12.068, 12.281], [-7.292, -13.616, 12.281], [-3.94, -14.39, 12.281], [-6.398, -16.713, 12.281], [0.166, -13.296, 9.683], [-2.293, -15.619, 9.683], [-2.516, -4.006, 9.683], [-8.327, -5.554, 9.683], [-4.975, -6.328, 9.683], [-1.622, -7.102, 9.683], [-0.058, -1.683, 9.683], [-7.433, -8.651, 9.683], [-4.081, -9.425, 9.683], [-0.728, -10.199, 9.683], [0.836, -4.78, 9.683], [-6.539, -11.748, 9.683], [-3.187, -12.522, 9.683], [1.73, -7.877, 9.683], [-5.645, -14.844, 9.683], [2.624, -10.974, 9.683], [-1.539, -13.75, 7.0], [-3.998, -16.073, 7.0], [-4.221, -4.46, 7.0], [-10.032, -6.008, 7.0], [-6.68, -6.782, 7.0], [-3.327, -7.557, 7.0], [-1.763, -2.137, 7.0], [-9.138, -9.105, 7.0], [-5.786, -9.879, 7.0], [-2.433, -10.654, 7.0], [-0.869, -5.234, 7.0], [-8.244, -12.202, 7.0], [-4.892, -12.976, 7.0], [0.025, -8.331, 7.0], [-7.35, -15.299, 7.0], [0.919, -11.428, 7.0]]}, "structure_after_dft": {"cell_A": [[-10.728, -6.194, 0.0], [3.576, -12.387, 0.0], [0.0, 0.0, 29.923]], "symbols": ["Ga", "Ga", "S", "S", "Ga", "Ga", "S", "S", "Ga", "Ga", "S", "S", "Ga", "Ga", "S", "S", "Ga", "Ga", "S", "S", "Ga", "Ga", "S", "S", "Ga", "Ga", "S", "S", "Ga", "Ga", "S", "S", "Ga", "Ga", "S", "S", "Ga", "Ga", "S", "S", "Ga", "Ga", "S", "S", "Ga", "Ga", "S", "S", "Ga", "Ga", "S", "S", "Ga", "Ga", "S", "S", "In", "In", "In", "In", "In", "In", "In", "In", "In", "In", "In", "In", "In", "In", "In", "In", "In", "In", "In", "In", "In", "In", "In", "In", "In", "In", "In", "In", "In", "In", "In", "In", "In", "In", "In", "In", "In", "In", "In", "In", "In", "In", "In", "In", "In", "In", "In", "In", "In", "In", "In", "In", "In", "In", "In", "In", "In", "In", "In", "In", "In", "In", "In", "In"], "positions_A": [[-14.136, -20.539, 21.832], [-14.138, -20.536, 19.396], [-14.14, -18.474, 22.905], [-14.14, -18.475, 18.307], [-15.927, -17.442, 21.827], [-15.927, -17.442, 19.39], [-15.924, -15.38, 22.905], [-15.927, -15.375, 18.312], [-17.71, -14.344, 21.833], [-17.712, -14.346, 19.397], [-17.711, -12.28, 22.909], [-17.711, -12.278, 18.322], [-12.353, -17.444, 21.83], [-12.357, -17.438, 19.393], [-12.352, -15.381, 22.907], [-12.355, -15.378, 18.303], [-14.138, -14.345, 21.831], [-14.137, -14.343, 19.394], [-14.134, -12.284, 22.911], [-14.138, -12.279, 18.31], [-15.92, -11.248, 21.837], [-15.919, -11.246, 19.402], [-15.924, -9.183, 22.909], [-15.924, -9.183, 18.317], [-8.774, -17.442, 21.835], [-8.78, -17.437, 19.4], [-8.776, -15.378, 22.907], [-8.778, -15.379, 18.308], [-10.565, -14.347, 21.833], [-10.57, -14.344, 19.392], [-10.56, -12.283, 22.908], [-10.565, -12.283, 18.298], [-12.348, -11.252, 21.834], [-12.346, -11.256, 19.396], [-12.345, -9.186, 22.909], [-12.348, -9.185, 18.318], [-14.133, -8.154, 21.836], [-14.137, -8.154, 19.401], [-14.139, -6.087, 22.905], [-14.14, -6.087, 18.319], [-6.989, -14.346, 21.83], [-6.993, -14.344, 19.393], [-6.986, -12.281, 22.902], [-6.989, -12.283, 18.307], [-8.775, -11.25, 21.829], [-8.78, -11.257, 19.391], [-8.77, -9.186, 22.906], [-8.773, -9.185, 18.316], [-10.557, -8.152, 21.836], [-10.56, -8.157, 19.401], [-10.56, -6.087, 22.908], [-10.562, -6.087, 18.325], [-8.771, -5.053, 21.837], [-8.772, -5.05, 19.402], [-8.775, -2.987, 22.906], [-8.775, -2.99, 18.315], [0.137, 0.064, 14.929], [-2.37, -2.225, 14.912], [0.955, -3.04, 14.919], [-4.785, -4.558, 14.91], [-1.453, -5.335, 14.911], [1.925, -6.128, 14.898], [-7.248, -6.914, 14.919], [-3.914, -7.666, 14.913], [-0.547, -8.428, 14.916], [2.833, -9.225, 14.917], [-6.402, -9.998, 14.92], [-3.019, -10.742, 14.916], [0.349, -11.51, 14.923], [-5.446, -13.089, 14.919], [-2.109, -13.838, 14.916], [-4.544, -16.192, 14.912], [1.871, -12.842, 12.27], [-4.164, -2.777, 12.27], [-0.811, -3.551, 12.27], [-6.622, -5.1, 12.27], [-3.27, -5.874, 12.27], [0.083, -6.648, 12.27], [-9.08, -7.422, 12.27], [-5.728, -8.196, 12.27], [-2.376, -8.971, 12.27], [0.977, -9.745, 12.27], [-8.187, -10.519, 12.27], [-4.834, -11.293, 12.27], [-1.482, -12.068, 12.27], [-7.292, -13.616, 12.27], [-3.94, -14.39, 12.27], [-6.398, -16.713, 12.27], [0.166, -13.296, 9.705], [-2.293, -15.619, 9.705], [-2.516, -4.006, 9.705], [-8.327, -5.554, 9.705], [-4.975, -6.328, 9.705], [-1.622, -7.102, 9.705], [-0.058, -1.683, 9.705], [-7.433, -8.651, 9.705], [-4.081, -9.425, 9.705], [-0.728, -10.199, 9.705], [0.836, -4.78, 9.705], [-6.539, -11.748, 9.705], [-3.187, -12.522, 9.705], [1.73, -7.877, 9.705], [-5.645, -14.844, 9.705], [2.624, -10.974, 9.705], [-1.539, -13.75, 7.078], [-3.998, -16.073, 7.078], [-4.221, -4.46, 7.078], [-10.032, -6.008, 7.078], [-6.68, -6.782, 7.078], [-3.327, -7.557, 7.078], [-1.763, -2.137, 7.078], [-9.138, -9.105, 7.078], [-5.786, -9.879, 7.078], [-2.433, -10.654, 7.078], [-0.869, -5.234, 7.078], [-8.244, -12.202, 7.078], [-4.892, -12.976, 7.078], [0.025, -8.331, 7.078], [-7.35, -15.299, 7.078], [0.919, -11.428, 7.078]]}}, {"contact_thickness": "5 planes", "contact_strains": [0.0211, -0.0023], "area_A2": 155.04, "weight": 0.5, "values": {"electron_barrier_eV": 0.46, "hole_barrier_eV": 2.814, "work_function_of_slab_underside_eV": 3.915, "vacuum_level_change_on_adding_sheet_eV": 0.097, "rigid_work_of_separation_J_per_m2": 0.303, "spacing_between_outer_planes_A": 3.365}, "largest_force_eV_per_A": 0.024, "structure_from_learned_potential": {"cell_A": [[-10.728, -6.194, 0.0], [3.576, -12.387, 0.0], [0.0, 0.0, 32.605]], "symbols": ["Ga", "Ga", "S", "S", "Ga", "Ga", "S", "S", "Ga", "Ga", "S", "S", "Ga", "Ga", "S", "S", "Ga", "Ga", "S", "S", "Ga", "Ga", "S", "S", "Ga", "Ga", "S", "S", "Ga", "Ga", "S", "S", "Ga", "Ga", "S", "S", "Ga", "Ga", "S", "S", "Ga", "Ga", "S", "S", "Ga", "Ga", "S", "S", "Ga", "Ga", "S", "S", "Ga", "Ga", "S", "S", "In", "In", "In", "In", "In", "In", "In", "In", "In", "In", "In", "In", "In", "In", "In", "In", "In", "In", "In", "In", "In", "In", "In", "In", "In", "In", "In", "In", "In", "In", "In", "In", "In", "In", "In", "In", "In", "In", "In", "In", "In", "In", "In", "In", "In", "In", "In", "In", "In", "In", "In", "In", "In", "In", "In", "In", "In", "In", "In", "In", "In", "In", "In", "In", "In", "In", "In", "In", "In", "In", "In", "In", "In", "In", "In", "In", "In", "In", "In", "In"], "positions_A": [[-10.828, -31.873, 24.519], [-10.838, -31.873, 22.067], [-10.83, -29.809, 25.598], [-10.833, -29.803, 20.97], [-12.62, -28.778, 24.525], [-12.628, -28.77, 22.07], [-12.619, -26.714, 25.604], [-12.615, -26.709, 20.962], [-14.407, -25.682, 24.527], [-14.402, -25.678, 22.071], [-14.407, -23.615, 25.604], [-14.406, -23.614, 20.962], [-9.042, -28.779, 24.522], [-9.044, -28.773, 22.071], [-9.041, -26.715, 25.6], [-9.042, -26.714, 20.967], [-10.83, -25.681, 24.529], [-10.834, -25.68, 22.074], [-10.832, -23.615, 25.605], [-10.836, -23.617, 20.96], [-12.618, -22.585, 24.526], [-12.621, -22.592, 22.07], [-12.62, -20.517, 25.599], [-12.624, -20.52, 20.969], [-5.468, -28.778, 24.522], [-5.461, -28.777, 22.072], [-5.466, -26.713, 25.596], [-5.466, -26.719, 20.961], [-7.254, -25.682, 24.519], [-7.252, -25.678, 22.064], [-7.257, -23.619, 25.6], [-7.258, -23.617, 20.957], [-9.044, -22.587, 24.523], [-9.045, -22.593, 22.068], [-9.046, -20.519, 25.596], [-9.044, -20.522, 20.97], [-10.832, -19.487, 24.52], [-10.833, -19.491, 22.068], [-10.831, -17.423, 25.598], [-10.829, -17.423, 20.973], [-3.68, -25.681, 24.514], [-3.684, -25.676, 22.061], [-3.679, -23.619, 25.599], [-3.68, -23.61, 20.957], [-5.468, -22.589, 24.522], [-5.47, -22.587, 22.068], [-5.469, -20.521, 25.599], [-5.463, -20.522, 20.965], [-7.256, -19.49, 24.524], [-7.246, -19.494, 22.072], [-7.256, -17.422, 25.598], [-7.25, -17.428, 20.973], [-5.466, -16.39, 24.527], [-5.459, -16.391, 22.075], [-5.467, -14.321, 25.594], [-5.47, -14.323, 20.965], [-0.057, 0.278, 17.679], [-2.368, -2.188, 17.704], [0.876, -2.862, 17.693], [-4.746, -4.739, 17.668], [-1.501, -5.332, 17.655], [1.726, -6.029, 17.661], [-7.34, -7.024, 17.614], [-4.127, -7.868, 17.69], [-0.859, -8.45, 17.718], [2.583, -9.071, 17.67], [-6.482, -10.201, 17.667], [-3.17, -10.972, 17.728], [0.177, -11.474, 17.706], [-5.486, -13.316, 17.673], [-2.069, -14.034, 17.713], [-4.532, -16.342, 17.64], [1.871, -12.842, 14.95], [-4.164, -2.777, 14.95], [-0.811, -3.551, 14.95], [-6.622, -5.1, 14.95], [-3.27, -5.874, 14.95], [0.083, -6.648, 14.95], [-9.08, -7.422, 14.95], [-5.728, -8.196, 14.95], [-2.376, -8.971, 14.95], [0.977, -9.745, 14.95], [-8.187, -10.519, 14.95], [-4.834, -11.293, 14.95], [-1.482, -12.068, 14.95], [-7.292, -13.616, 14.95], [-3.94, -14.39, 14.95], [-6.398, -16.713, 14.95], [0.166, -13.296, 12.316], [-2.293, -15.619, 12.316], [-2.516, -4.006, 12.316], [-8.327, -5.554, 12.316], [-4.975, -6.328, 12.316], [-1.622, -7.102, 12.316], [-0.058, -1.683, 12.316], [-7.433, -8.651, 12.316], [-4.081, -9.425, 12.316], [-0.728, -10.199, 12.316], [0.836, -4.78, 12.316], [-6.539, -11.748, 12.316], [-3.187, -12.522, 12.316], [1.73, -7.877, 12.316], [-5.645, -14.844, 12.316], [2.624, -10.974, 12.316], [-1.539, -13.75, 9.694], [-3.998, -16.073, 9.694], [-4.221, -4.46, 9.694], [-10.032, -6.008, 9.694], [-6.68, -6.782, 9.694], [-3.327, -7.557, 9.694], [-1.763, -2.137, 9.694], [-9.138, -9.105, 9.694], [-5.786, -9.879, 9.694], [-2.433, -10.654, 9.694], [-0.869, -5.234, 9.694], [-8.244, -12.202, 9.694], [-4.892, -12.976, 9.694], [0.025, -8.331, 9.694], [-7.35, -15.299, 9.694], [0.919, -11.428, 9.694], [-3.244, -14.205, 7.0], [-5.703, -16.527, 7.0], [-5.926, -4.914, 7.0], [2.566, -12.656, 7.0], [-8.385, -7.237, 7.0], [-5.032, -8.011, 7.0], [-3.468, -2.592, 7.0], [-0.116, -3.366, 7.0], [-7.491, -10.334, 7.0], [-4.138, -11.108, 7.0], [-2.574, -5.688, 7.0], [0.778, -6.463, 7.0], [-6.597, -13.431, 7.0], [-1.68, -8.785, 7.0], [1.672, -9.56, 7.0], [-0.786, -11.882, 7.0]]}, "structure_after_dft": {"cell_A": [[-10.728, -6.194, 0.0], [3.576, -12.387, 0.0], [0.0, 0.0, 32.605]], "symbols": ["Ga", "Ga", "S", "S", "Ga", "Ga", "S", "S", "Ga", "Ga", "S", "S", "Ga", "Ga", "S", "S", "Ga", "Ga", "S", "S", "Ga", "Ga", "S", "S", "Ga", "Ga", "S", "S", "Ga", "Ga", "S", "S", "Ga", "Ga", "S", "S", "Ga", "Ga", "S", "S", "Ga", "Ga", "S", "S", "Ga", "Ga", "S", "S", "Ga", "Ga", "S", "S", "Ga", "Ga", "S", "S", "In", "In", "In", "In", "In", "In", "In", "In", "In", "In", "In", "In", "In", "In", "In", "In", "In", "In", "In", "In", "In", "In", "In", "In", "In", "In", "In", "In", "In", "In", "In", "In", "In", "In", "In", "In", "In", "In", "In", "In", "In", "In", "In", "In", "In", "In", "In", "In", "In", "In", "In", "In", "In", "In", "In", "In", "In", "In", "In", "In", "In", "In", "In", "In", "In", "In", "In", "In", "In", "In", "In", "In", "In", "In", "In", "In", "In", "In", "In", "In"], "positions_A": [[-10.824, -31.862, 24.496], [-10.827, -31.862, 22.059], [-10.824, -29.797, 25.568], [-10.826, -29.796, 20.975], [-12.61, -28.76, 24.493], [-12.616, -28.762, 22.057], [-12.606, -26.699, 25.573], [-12.61, -26.698, 20.973], [-14.393, -25.666, 24.5], [-14.396, -25.666, 22.062], [-14.397, -23.602, 25.577], [-14.396, -23.603, 20.971], [-9.036, -28.762, 24.496], [-9.037, -28.762, 22.059], [-9.032, -26.698, 25.569], [-9.037, -26.701, 20.97], [-10.82, -25.665, 24.495], [-10.824, -25.668, 22.059], [-10.818, -23.602, 25.571], [-10.821, -23.602, 20.977], [-12.609, -22.572, 24.5], [-12.612, -22.575, 22.063], [-12.611, -20.506, 25.571], [-12.61, -20.506, 20.98], [-5.459, -28.764, 24.497], [-5.456, -28.76, 22.06], [-5.459, -26.698, 25.567], [-5.46, -26.703, 20.963], [-7.246, -25.667, 24.491], [-7.245, -25.669, 22.051], [-7.242, -23.604, 25.569], [-7.247, -23.602, 20.967], [-9.029, -22.569, 24.497], [-9.03, -22.573, 22.061], [-9.031, -20.505, 25.572], [-9.031, -20.504, 20.984], [-10.821, -19.474, 24.502], [-10.822, -19.472, 22.066], [-10.824, -17.408, 25.571], [-10.823, -17.411, 20.978], [-3.671, -25.668, 24.491], [-3.674, -25.67, 22.052], [-3.669, -23.604, 25.566], [-3.671, -23.603, 20.968], [-5.455, -22.568, 24.494], [-5.456, -22.572, 22.055], [-5.455, -20.506, 25.574], [-5.457, -20.504, 20.975], [-7.241, -19.472, 24.499], [-7.239, -19.47, 22.065], [-7.247, -17.408, 25.572], [-7.244, -17.41, 20.978], [-5.456, -16.379, 24.498], [-5.453, -16.378, 22.061], [-5.461, -14.313, 25.568], [-5.458, -14.315, 20.969], [0.028, 0.005, 17.603], [-2.462, -2.332, 17.62], [0.893, -3.095, 17.604], [-4.91, -4.652, 17.61], [-1.56, -5.429, 17.613], [1.818, -6.179, 17.604], [-7.377, -6.967, 17.604], [-4.017, -7.744, 17.614], [-0.648, -8.516, 17.614], [2.719, -9.274, 17.6], [-6.461, -10.055, 17.609], [-3.082, -10.832, 17.607], [0.273, -11.611, 17.61], [-5.556, -13.142, 17.606], [-2.218, -13.936, 17.619], [-4.671, -16.249, 17.599], [1.871, -12.842, 14.929], [-4.164, -2.777, 14.929], [-0.811, -3.551, 14.929], [-6.622, -5.1, 14.929], [-3.27, -5.874, 14.929], [0.083, -6.648, 14.929], [-9.08, -7.422, 14.929], [-5.728, -8.196, 14.929], [-2.376, -8.971, 14.929], [0.977, -9.745, 14.929], [-8.187, -10.519, 14.929], [-4.834, -11.293, 14.929], [-1.482, -12.068, 14.929], [-7.292, -13.616, 14.929], [-3.94, -14.39, 14.929], [-6.398, -16.713, 14.929], [0.166, -13.296, 12.337], [-2.293, -15.619, 12.337], [-2.516, -4.006, 12.337], [-8.327, -5.554, 12.337], [-4.975, -6.328, 12.337], [-1.622, -7.102, 12.337], [-0.058, -1.683, 12.337], [-7.433, -8.651, 12.337], [-4.081, -9.425, 12.337], [-0.728, -10.199, 12.337], [0.836, -4.78, 12.337], [-6.539, -11.748, 12.337], [-3.187, -12.522, 12.337], [1.73, -7.877, 12.337], [-5.645, -14.844, 12.337], [2.624, -10.974, 12.337], [-1.539, -13.75, 9.752], [-3.998, -16.073, 9.752], [-4.221, -4.46, 9.752], [-10.032, -6.008, 9.752], [-6.68, -6.782, 9.752], [-3.327, -7.557, 9.752], [-1.763, -2.137, 9.752], [-9.138, -9.105, 9.752], [-5.786, -9.879, 9.752], [-2.433, -10.654, 9.752], [-0.869, -5.234, 9.752], [-8.244, -12.202, 9.752], [-4.892, -12.976, 9.752], [0.025, -8.331, 9.752], [-7.35, -15.299, 9.752], [0.919, -11.428, 9.752], [-3.244, -14.205, 7.09], [-5.703, -16.527, 7.09], [-5.926, -4.914, 7.09], [2.566, -12.656, 7.09], [-8.385, -7.237, 7.09], [-5.032, -8.011, 7.09], [-3.468, -2.592, 7.09], [-0.116, -3.366, 7.09], [-7.491, -10.334, 7.09], [-4.138, -11.108, 7.09], [-2.574, -5.688, 7.09], [0.778, -6.463, 7.09], [-6.597, -13.431, 7.09], [-1.68, -8.785, 7.09], [1.672, -9.56, 7.09], [-0.786, -11.882, 7.09]]}}], "run_times": ["starting structure from the learned potential PET-MAD, 2 runs (120 to 136 atoms): 49 to 87 s each on 16 vCPUs (AMD EPYC, Intel Xeon).", "r²SCAN+rVV10 relaxation in our DFT code, 2 runs (120 to 136 atoms): 968 to 1,765 s each on 60 vCPUs (Intel Xeon).", "r²SCAN+rVV10 single point in our DFT code, 2 runs (120 to 136 atoms): 211 to 245 s each on 60 vCPUs (Intel Xeon).", "r²SCAN+rVV10 single points on the whole and its two parts in our DFT code, 2 runs (120 to 136 atoms): 188 to 271 s each on 60 vCPUs (Intel Xeon)."]}